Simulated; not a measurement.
{"formula": "TbSe", "space_group": "Fm-3m", "property": "orbital make-up of the electronic states", "method": {"name": "r²SCAN, with Löwdin's projections of the states", "program": "our DFT code", "known_error": "In our tests on 61 crystals, our DFT code and VASP agreed within 0.05 eV on a centre and 1 point on a share nine times in ten, but another choice of orbitals often changes a share by 10 to 60% of itself, and typically moves a centre by 0.1 eV, or by 0.3 for an early metal's d and 0.7 for a metal's p."}, "notes": ["Our DFT code projects the states on free atoms' orbitals, made orthogonal by Löwdin's method, and our own script averages over energy, so counts and shares are approximate.", "A shell's centre is the mean energy of the middle 80% of its filled states, over all its element's atoms, and its marks are the means around their 10% and 90% points. Its count includes its share of the bonds, so a formally empty shell has one too.", "Energies are from the Fermi level, and states are counted down to −17 eV. A shell may have gaps between its marks, so its centre is a mean and needn't be a level. Weight in a distant band can pull a mark far out, and the centre too.", "Densities of states are of both spins, and are converged to about 5%, except beside narrow peaks and in dips. Those at the Fermi level are averaged over about 0.1 eV, so beside a steep edge they take in its tail.", "The rest of the states lies in shells that aren't named, such as most elements' outer s, or in no orbital, as between the atoms. Most metals' empty p shells aren't projected on, so their neighbours' counts and shares take in part of that weight.", "The d shell of Tb is wide enough to take in part of the neighbours' states, so its weight in the filled states and at the Fermi level can be too high.", "These states are calculated without spin–orbit coupling, which would split Se 4p.", "The remaining notes are on the crystal's structure and ground state.", "Tb is calculated as trivalent, with its 4f electrons held in the core, so their moment and levels are left out. Its PAW file is pslibrary's, regenerated with an added f projector that was set by agreement with VASP."], "caution": "The crystal's structure or ground state is in some doubt; see the notes after the results.", "values": {"filled_shells": {"Tb 5d": {"electrons_per_atom": 2.3, "centre_eV": null, "lower_mark_eV": null, "upper_mark_eV": -0.3}, "Se 4p": {"electrons_per_atom": 4.5, "centre_eV": -5.28, "lower_mark_eV": -6.5, "upper_mark_eV": -4.3}}, "states_at_the_fermi_level_per_eV_per_atom": 0.47, "mean_states_per_eV_per_atom_in_ranges_from_the_fermi_level": {"−1.5 to 0 eV": 0.29, "−0.3 to 0 eV": 0.45, "0 to 0.3 eV": 0.49, "0 to 1.5 eV": 0.63}, "shares_at_the_fermi_level_percent": {"Tb 5d": 83, "Se 4p": 8, "the rest": 9}, "states_at_the_fermi_level_per_eV_per_atom_of_its_element": {"Tb 5d": 0.78, "Se 4p": 0.08}}, "structure": {"cell": {"a": 5.765}, "sites": [["Tb", "4a", 0, 0, 0], ["Se", "4b", 0.5, 0.5, 0.5]], "relaxed_in": "r²SCAN", "starting_structure": "a measured one from the Crystallography Open Database"}, "ground_state": {"method": "r²SCAN", "program": "our DFT code", "energy_above_hull_meV_per_atom": 0, "magnetic_order_without_4f_moments": "none"}, "notes_on_the_results": {"notes": ["Part of Tb 5d lies far down, among the s bands, which pull its lower mark down to −11.0 eV, and can pull its centre too, which comes out at −3.88 eV, so neither is given as a value.", "Within 1.5 eV of the Fermi level the density of states, per eV and atom and averaged over about 0.1 eV, is highest (0.82) at the upper end of that range. Within 1.5 eV of the Fermi level it is lowest (0.15) at the lower end of that range.", "The remaining notes are on the crystal's structure and ground state.", "Learned potentials relaxed some other structures of this formula and put them higher, and DFT didn't calculate them, so one may still be lower."]}, "run_times": {"this_property": ["Our DFT code, r²SCAN single point with density of states (2 atoms, 11×11×11 k-mesh, 20×20×20 k-mesh for the density of states): 7 s on 4 vCPUs (AMD EPYC)."]}}